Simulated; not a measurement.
{"formula": "Hf2Mn3Si", "space_group": "P6_3/mmc", "property": "magnetocrystalline anisotropy and orbital moments", "method": {"name": "r²SCAN with spin–orbit coupling, in the projected form, by second variation, summed by tetrahedra, without the spins' canting", "program": "dft", "known_error": "On 20 ferromagnetic metals in our tests, given their measured structures and orders, it had the measured easy direction for 16 and the anisotropy constant within a factor of two for 10, but another order can reverse its sign. r²SCAN has no unique form for spins that can tilt. On 60 random magnets with small cells, in the DFT code but with smearing, older PAW data and coarser k-meshes, the spin–orbit part in its multicollinear form, which we trust less, differed from the projected form's by a median of 21%, and had the other sign for 6."}, "notes": ["With so heavy an element, second variation can be a third off a self-consistent result.", "The anisotropy is for 0 K, and includes the dipolar energy. We haven't tested the orbital moments against measurements.", "The remaining notes are on the crystal's structure and ground state.", "r²SCAN can give a metal moments that are too large, or that the real one lacks, and can choose the wrong order."], "caution": "The crystal's structure or ground state is in some doubt; see the notes after the results.", "values": {"anisotropy_constant_MJ_per_m3": 2.9, "anisotropy_energy_meV_per_magnetic_atom": 0.54, "easy_axis": "c", "hard_axis": "[210]", "direction_is_clear_of_the_k_point_error": true, "spin_magnetisation_T": 0.19, "orbital_moments_μB": {"spins along c": {"Hf": -0.035, "Mn": -0.011}, "spins along b": {"Hf": -0.035, "Mn": -0.002}}}, "structure": {"cell": {"a": 5.034, "c": 8.23}, "sites": [["Hf", "4f", "1/3", "2/3", 0.0627], ["Mn", "6h", 0.8298, 0.6596, 0.25], ["Si", "2a", 0, 0, 0]], "relaxed_in": "r²SCAN", "starting_structure": "a calculated one, made by putting other elements into a structure from the Materials Project or the Crystallography Open Database and relaxing it with the learned potential PET-OMat"}, "ground_state": {"method": "r²SCAN", "program": "dft", "energy_above_hull_meV_per_atom": 49, "magnetic_order": "ferrimagnetic", "kind_of_order_is_decided_in_this_method": false}, "notes_on_the_results": {"notes": ["In the calculated order, spins are opposed in 2/3 of the Mn–Mn pairs at 2.46 Å and in 2/3 at 2.57 Å. The real crystal's pattern can be another.", "Spin–orbit coupling is added to the collinear state by second variation. In r²SCAN the spin moments within atomic spheres are Hf −0.29; Mn 2.56 and −2.69 μB.", "The easiest direction is c. Spins along b cost 0.54 meV per magnetic atom more, and along [210], the hardest, 0.81. The barrier between the first two is K = 2.90 MJ/m³, to within about 0.16 from the k-points and how they are summed. The order has less symmetry than the crystal, and these directions are for one of its domains.", "In meV per magnetic atom, the energy along b less that along c is made of +0.54 from spin–orbit coupling in second variation with smearing, +0.02 from removing the smearing and −0.02 from the dipolar fields between the atoms (without a sample's shape). Half the change in each element's spin–orbit energy is Hf +0.51, Mn +0.01, Si +0.00. That splits what two elements cause together equally between them, and would add up to the first part if second order were exact.", "Orbital moments are means over a site's atoms, projected on orthogonalised (Löwdin) atomic orbitals, in second variation, and positive where parallel to the atom's spin.", "The anisotropy field 2|K|/M would be 39.0 T and the hardness 10.23, but no field, magnetic hardness or energy product is given as a value where μ₀M is under 0.2 T.", "The dipolar part is summed over the spin density of the run without spin–orbit coupling. It leaves out each atom's field on itself, taking an atom to be all the points that lie nearest to it.", "In its projected form, r²SCAN sees the spin density only along the direction that is being tested, so a tilt of the spins away from that direction has no exchange field. Symmetry lets the spins cant when they lie along some of these directions. The projected form leaves out the energy of that canting, which can exceed the whole anisotropy, and reverse its sign.", "The finest k-mesh has 2,048 points. The directions' energies are summed on it by tetrahedra, which have no smearing but converge more slowly with the k-mesh. The density, the spin and orbital moments and the elements' shares have a Gaussian smearing of 0.1 eV. The PAW data and the cutoff, of 528 eV, are the defaults of the DFT code.", "The remaining notes are on the crystal's structure and ground state.", "The magnetic order is undecided, since the lowest states are too close to rank with confidence.", "In its magnetic order, a distortion strains the crystal by up to 1.5% and shifts atoms by up to 0.03 Å, which is averaged out in the structure that is given."]}, "run_times": {"this_property": ["r²SCAN single point (12 atoms, 256 k-points, spin-polarised): 57 s on 8 vCPUs (Intel Xeon).", "NumPy and SciPy, dipolar sum over the spin density: 9 s on 8 vCPUs (Intel Xeon).", "r²SCAN single point with force-theorem magnetic anisotropy, continued from the converged state (12 atoms, 256 k-points, 2,048-point k-mesh for the non-self-consistent bands, spin-polarised): 10 min on 8 vCPUs (Intel Xeon).", "Together these used 91 vCPU-minutes."]}}